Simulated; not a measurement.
{"formula": "NiCuAu6", "space_group": "I4/mmm", "property": "Bader charges", "method": {"name": "r²SCAN, with Bader's analysis of the density", "program": "our DFT code", "known_error": "In our tests on over 100 crystals, our DFT code's and VASP's mean charges of an element differed by 0.01 e in the median, and by about 0.3 e at most, in perchlorates, where our DFT code's match a calculation with all the electrons."}, "notes": ["Sites are numbered by element in the order of the structure's list, and are given only where an element's atoms differ by 0.05 e or more.", "A Bader charge is not an oxidation state: in a salt it's usually smaller, and in an alloy it also counts how the atoms share the space.", "Our own script averages the atoms' charges, and gives any maximum of the density on a bond between two like atoms of a non-metal or metalloid to those atoms.", "Electrons between the atoms, as in an electride, count as an atom's unless the density has a maximum there.", "The values leave out spin–orbit coupling."], "caution": "The crystal's structure or ground state is in some doubt; see the notes after the results.", "values": {"mean_charges_e": {"Ni": 0.35, "Cu": 0.41, "Au": -0.13}, "charges_of_unlike_sites_e": {"Au1": -0.02, "Au2": -0.18}, "mean_basin_volumes_Å3": {"Ni": 10.7, "Cu": 10.5, "Au": 17.6}}, "structure": {"cell": {"a": 4.167, "c": 14.637}, "sites": [["Ni", "2a", 0, 0, 0], ["Cu", "2b", 0, 0, 0.5], ["Au", "4e", 0, 0, 0.2491], ["Au", "8g", 0, 0.5, 0.1109]], "relaxed_in": "r²SCAN", "starting_structure": "a calculated one from the Alexandria database"}, "ground_state": {"method": "r²SCAN", "program": "our DFT code", "energy_above_hull_meV_per_atom": 26, "magnetic_order": "none", "kind_of_order_is_decided_in_this_method": false}, "notes_on_the_results": {"notes": ["The remaining notes are on the crystal's structure and ground state.", "The magnetic order is undecided, since the lowest states are too close to rank with confidence."]}, "run_times": {"this_property": ["Our DFT code, r²SCAN single point with Bader charges (8 atoms, 800 k-points): 26 s on 4 vCPUs (AMD EPYC)."]}}